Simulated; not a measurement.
{"material": "amorphous SiO₂/largely crystalline HfO₂ with an oxide layer of 50% Sn and 50% Sr", "family": "dipole layers between amorphous silica and largely crystalline hafnia", "design": {"dopant": "Sr", "codopant": "Sn", "share": 50}, "added_cations_1e14_per_cm2": {"Sn": 3.63, "Sr": 3.63}, "method": "Learned potentials made this structure. NEP89 quenched the two films, and PET-MAD relaxed them, and then, with every mass set to 25 u, melted the middle of the stack at 5000 K, held it at 3200 K for 4.5 ps, cooled it to 1400 K in 9 ps and then to 100 K, and relaxed it. r²SCAN at 500 eV (PAW, Γ point, dipole correction) then relaxed it for up to 12 steps, towards 0.12 eV/Å. Atoms tagged 0 stayed where the potentials put them, and those tagged 2 moved as one body. The undoped stacks' and crystalline oxides' values were calculated beforehand in the DFT code, with the same PAW files. A threshold shift is the vacuum step of a blank, which is the same stack with a layer of HfO₂, less this stack's.", "check_against_measurements": "This method missed its check: for six elements, differences between mean shifts were 0.32 V off, where 0.25 was allowed and predicting no change gives 0.44. That supports a large change's direction, and not its size. The other quantities are unchecked. No measured shift was compared for Sn. Measured with Sr alone, in other stacks: the most negative of five caps of unknown dose (Kirsch et al., Applied Physics Letters, 2008), whose shifts were 0.25 to 0.6 V in size (Sivasubramani et al., VLSI Symposium 2007).", "limits": "There is no silicon channel, gate metal or fixed charge, and the layer was put at the interface by hand. The potentials have no explicit long-range electrostatics. PET-MAD's energies favour large dipoles more than r²SCAN's do, so it probably exaggerates differences between layers. The slab's free faces can set its gap. The melt's height is fixed by an assumed volume for each oxide, which the added thickness mostly repeats.", "note": "This is one small glass. Its step scatters from glass to glass by 0.6 to 1.2 V, depending on the layer, so only the mean of many is a prediction. A state's shares are as the DFT code divides it among the atoms, and another division would give other shares.", "zero_of_the_shifts": "The blank only adds HfO₂ to HfO₂, which should shift nothing, yet its vacuum step lies 0.26 ± 0.05 V from that of the stack with no layer, for an unknown cause. So the zero of these shifts is unsure by about that much, and those from the blank were mostly more negative than the measured ones.", "threshold_shift_of_all_cells_V": {"mean": -0.624, "standard_error": 0.077, "cells": 123, "mean_from_the_stack_with_no_layer": -0.378}, "r2SCAN": {"vacuum_step_hafnia_less_silica_eV": -1.524, "slab_gap_eV": 2.057, "highest_filled_state_shares": {"O": 0.94, "Si": 0.04, "Hf": 0.0, "Sr": 0.02, "Sn": 0.0}, "lowest_empty_state_shares": {"O": 0.6, "Si": 0.02, "Hf": 0.05, "Sr": 0.01, "Sn": 0.33}, "threshold_shift_V": -0.301, "largest_force_left_eV_per_angstrom": 0.769, "dopants": {"Sn": {"effective_coordination_number": 4.58, "oxygen_bond_angstrom": 2.013, "share_of_its_oxygens_on_Si": 0.28, "share_of_its_oxygens_on_Hf": 0.78}, "Sr": {"effective_coordination_number": 4.97, "oxygen_bond_angstrom": 2.539, "share_of_its_oxygens_on_Si": 0.33, "share_of_its_oxygens_on_Hf": 0.83}}, "Si_O_Si_bridges": 42, "oxygens_on_one_Si": 12, "O_O_bonds": 0}, "structure_from_the_learned_potentials": {"cell_angstrom": [10.5, 10.5, 29.0], "elements": "O Si O O O O O O Si Si O O O Si O O O Si O O Si O O O Si Si O Si Si Si Si O O O O O O Si Si O Si O Si O O O O O Si Si O O O Si O O O Si O O Si O Si O O Si Si O O O O O Hf O O O Hf O O O O O O O O O Hf O Hf O O O O O O O Hf O O O O O Hf O Hf O O O Hf O Hf Hf Hf O O O Hf O Hf Hf O O O Hf Hf O Hf O Hf O O Hf O O O Hf O Hf Hf Hf O Hf O O Sr O O O O O O Sn Sn O O Sr O Sr Sn O Sn O Sr O", "tags": "11000011000111110101000110110001100010001001010111000100100101010110100021211122221122221212212211122111121222221212111121122122212211111212211111111111111111111111", "positions_angstrom": [[4.254, 4.384, 11.88], [0.761, 1.143, 9.273], [7.84, 9.416, 5.587], [8.157, 5.403, 7.376], [1.144, 0.239, 5.834], [3.814, 4.537, 5.574], [5.918, 8.898, 10.391], [6.778, 0.846, 9.613], [5.002, 1.686, 6.109], [2.759, 5.348, 6.537], [5.724, 2.92, 5.364], [3.531, 1.741, 11.533], [4.268, 0.134, 9.422], [3.309, 0.334, 10.722], [9.274, 5.0, 9.69], [8.78, 7.96, 12.459], [7.448, 3.324, 8.885], [1.185, 8.098, 13.711], [1.737, 1.59, 7.956], [3.784, 9.672, 11.766], [8.158, 5.497, 5.749], [0.932, 2.723, 5.636], [3.029, 6.828, 5.956], [2.775, 8.288, 14.145], [9.716, 9.037, 11.758], [9.995, 9.21, 8.639], [9.844, 8.661, 10.146], [3.691, 7.338, 15.131], [6.322, 9.556, 6.153], [4.019, 7.942, 6.571], [8.679, 4.283, 8.427], [5.425, 5.596, 9.832], [0.753, 8.913, 12.402], [1.177, 5.092, 6.436], [6.14, 9.698, 7.771], [0.122, 8.522, 5.591], [1.157, 3.788, 15.369], [4.744, 5.787, 8.433], [5.435, 4.437, 5.818], [9.903, 0.354, 8.689], [5.084, 5.711, 11.412], [5.652, 0.36, 5.493], [0.051, 3.935, 6.214], [5.864, 2.419, 12.644], [9.838, 3.474, 7.608], [5.225, 2.908, 10.041], [8.956, 8.503, 7.627], [1.801, 0.217, 10.159], [10.021, 1.642, 12.011], [6.261, 2.275, 8.999], [4.578, 7.365, 8.008], [5.369, 8.294, 5.739], [9.338, 4.465, 5.26], [4.944, 8.519, 11.668], [8.583, 6.984, 5.349], [2.973, 9.179, 6.48], [0.178, 2.066, 10.527], [1.333, 9.26, 6.438], [5.412, 1.902, 7.655], [4.206, 7.08, 11.487], [9.041, 8.372, 6.005], [5.821, 8.457, 13.017], [1.845, 1.586, 6.336], [9.37, 0.142, 11.87], [5.596, 4.886, 7.38], [4.736, 2.848, 11.572], [5.799, 10.085, 9.292], [3.397, 1.702, 5.927], [8.84, 2.775, 12.306], [3.217, 5.222, 8.12], [0.969, 8.95, 7.994], [6.674, 5.241, 5.119], [6.424, 7.752, 23.454], [2.602, 6.443, 16.023], [10.38, 6.014, 23.828], [3.826, 5.872, 20.259], [9.276, 9.003, 16.191], [4.659, 6.341, 14.312], [2.322, 9.51, 23.875], [5.127, 9.501, 23.824], [2.641, 4.254, 22.051], [10.421, 4.266, 21.864], [3.862, 9.578, 20.299], [9.426, 2.57, 20.272], [2.323, 6.004, 23.869], [7.896, 0.756, 22.063], [6.422, 0.753, 23.451], [7.568, 9.506, 23.881], [6.632, 6.741, 14.046], [10.427, 0.757, 21.867], [0.704, 6.302, 19.007], [10.372, 2.517, 23.818], [2.646, 0.755, 22.06], [9.69, 6.111, 15.994], [5.177, 7.747, 21.866], [7.899, 7.76, 22.07], [7.676, 1.527, 17.05], [4.074, 0.86, 17.847], [1.756, 1.49, 16.586], [5.17, 4.252, 21.858], [2.316, 2.509, 23.87], [1.509, 0.914, 19.255], [5.113, 0.605, 19.527], [6.753, 1.524, 18.879], [0.24, 1.949, 15.351], [10.429, 7.771, 21.875], [4.628, 8.327, 16.041], [7.893, 4.261, 22.058], [3.761, 6.004, 22.341], [7.564, 2.506, 23.869], [9.011, 6.01, 22.354], [1.173, 4.258, 23.448], [4.671, 7.768, 19.746], [5.176, 0.748, 21.863], [9.247, 9.523, 20.217], [5.126, 5.997, 23.82], [9.762, 7.769, 19.305], [1.493, 3.894, 18.963], [8.196, 4.81, 16.4], [10.129, 4.444, 19.661], [5.122, 2.505, 23.817], [9.487, 1.451, 17.84], [0.02, 9.087, 17.886], [1.179, 7.76, 23.458], [1.173, 0.758, 23.452], [5.965, 6.627, 18.706], [3.762, 9.505, 22.346], [7.568, 6.003, 23.879], [9.006, 2.51, 22.344], [9.024, 6.061, 20.278], [10.378, 9.518, 23.838], [3.757, 2.506, 22.34], [3.991, 2.315, 20.038], [8.861, 4.386, 18.198], [5.769, 9.182, 18.738], [6.508, 7.954, 17.267], [6.5, 5.876, 12.157], [6.419, 4.254, 23.446], [10.102, 0.783, 19.578], [9.015, 9.51, 22.358], [2.647, 7.757, 22.063], [2.659, 2.24, 18.316], [7.671, 4.86, 14.191], [3.806, 4.23, 17.793], [9.129, 5.619, 11.806], [0.41, 8.457, 15.088], [6.492, 6.021, 16.149], [6.635, 3.489, 17.037], [8.933, 3.02, 15.573], [0.456, 1.714, 13.342], [0.922, 6.482, 13.435], [4.94, 4.178, 15.975], [0.911, 5.663, 15.241], [3.161, 7.564, 18.434], [7.347, 10.016, 16.818], [5.83, 10.118, 14.689], [7.564, 8.127, 15.218], [5.969, 4.165, 19.458], [7.493, 2.888, 13.768], [6.791, 1.648, 15.097], [2.595, 5.658, 18.662], [9.531, 0.308, 15.477], [2.343, 9.576, 17.325], [8.413, 7.671, 17.84]]}, "structure_after_r2SCAN": {"cell_angstrom": [10.5, 10.5, 29.0], "elements": "O Si O O O O O O Si Si O O O Si O O O Si O O Si O O O Si Si O Si Si Si Si O O O O O O Si Si O Si O Si O O O O O Si Si O O O Si O O O Si O O Si O Si O O Si Si O O O O O Hf O O O Hf O O O O O O O O O Hf O Hf O O O O O O O Hf O O O O O Hf O Hf O O O Hf O Hf Hf Hf O O O Hf O Hf Hf O O O Hf Hf O Hf O Hf O O Hf O O O Hf O Hf Hf Hf O Hf O O Sr O O O O O O Sn Sn O O Sr O Sr Sn O Sn O Sr O", "tags": "11000011000111110101000110110001100010001001010111000100100101010110100021211122221122221212212211122111121222221212111121122122212211111212211111111111111111111111", "positions_angstrom": [[4.264, 4.528, 11.893], [0.732, 1.188, 9.215], [7.84, 9.416, 5.587], [8.157, 5.403, 7.376], [1.144, 0.239, 5.834], [3.814, 4.537, 5.574], [5.854, 8.964, 10.368], [6.706, 0.897, 9.65], [5.002, 1.686, 6.109], [2.759, 5.348, 6.537], [5.724, 2.92, 5.364], [3.495, 1.881, 11.496], [4.207, 0.196, 9.388], [3.266, 0.474, 10.679], [9.29, 5.013, 9.668], [8.638, 8.03, 12.456], [7.448, 3.324, 8.885], [1.164, 8.316, 13.66], [1.737, 1.59, 7.956], [3.771, 9.853, 11.772], [8.158, 5.497, 5.749], [0.932, 2.723, 5.636], [3.029, 6.828, 5.956], [2.799, 8.491, 13.924], [9.587, 9.144, 11.718], [9.995, 9.21, 8.639], [9.777, 8.657, 10.158], [3.761, 7.604, 14.9], [6.322, 9.556, 6.153], [4.019, 7.942, 6.571], [8.679, 4.283, 8.427], [5.404, 5.669, 9.842], [0.593, 9.098, 12.396], [1.177, 5.092, 6.436], [6.14, 9.698, 7.771], [0.122, 8.522, 5.591], [1.299, 3.896, 14.887], [4.744, 5.787, 8.433], [5.435, 4.437, 5.818], [9.903, 0.354, 8.689], [5.071, 5.859, 11.396], [5.652, 0.36, 5.493], [0.051, 3.935, 6.214], [5.802, 2.528, 12.61], [9.838, 3.474, 7.608], [5.189, 3.015, 9.992], [8.956, 8.503, 7.627], [1.745, 0.313, 10.189], [9.931, 1.728, 11.805], [6.234, 2.32, 8.988], [4.578, 7.365, 8.008], [5.369, 8.294, 5.739], [9.338, 4.465, 5.26], [4.874, 8.658, 11.63], [8.583, 6.984, 5.349], [2.973, 9.179, 6.48], [0.075, 2.17, 10.354], [1.333, 9.26, 6.438], [5.412, 1.902, 7.655], [4.154, 7.207, 11.526], [9.041, 8.372, 6.005], [5.733, 8.703, 13.019], [1.845, 1.586, 6.336], [9.218, 0.233, 11.747], [5.596, 4.886, 7.38], [4.697, 2.994, 11.514], [5.746, 10.149, 9.253], [3.397, 1.702, 5.927], [8.782, 2.867, 12.154], [3.217, 5.222, 8.12], [0.969, 8.95, 7.994], [6.674, 5.241, 5.119], [6.194, 7.833, 23.06], [2.709, 6.656, 15.775], [10.15, 6.094, 23.433], [3.76, 5.977, 19.876], [9.34, 9.456, 16.07], [4.808, 6.464, 14.365], [2.092, 9.591, 23.48], [4.897, 9.582, 23.43], [2.411, 4.335, 21.656], [10.191, 4.346, 21.47], [3.656, 9.677, 19.849], [9.287, 2.615, 19.875], [2.093, 6.085, 23.474], [7.667, 0.836, 21.669], [6.193, 0.834, 23.056], [7.339, 9.587, 23.486], [7.067, 7.244, 13.69], [10.198, 0.838, 21.473], [0.586, 6.393, 18.923], [10.143, 2.598, 23.424], [2.416, 0.836, 21.665], [9.988, 6.185, 15.993], [4.948, 7.828, 21.472], [7.669, 7.84, 21.676], [7.556, 1.878, 16.856], [4.026, 0.942, 17.506], [1.745, 1.584, 16.201], [4.94, 4.332, 21.464], [2.087, 2.59, 23.475], [1.43, 1.111, 18.879], [5.003, 0.743, 19.229], [6.516, 1.932, 18.582], [0.276, 2.102, 14.975], [10.199, 7.852, 21.48], [4.655, 8.639, 15.793], [7.663, 4.342, 21.663], [3.531, 6.085, 21.947], [7.334, 2.587, 23.475], [8.781, 6.09, 21.96], [0.943, 4.339, 23.053], [4.517, 7.913, 19.355], [4.946, 0.829, 21.469], [8.977, 9.638, 19.891], [4.896, 6.078, 23.425], [9.653, 7.877, 19.143], [1.348, 4.016, 18.46], [8.396, 5.059, 16.065], [9.989, 4.486, 19.32], [4.892, 2.586, 23.422], [9.357, 1.365, 17.492], [-0.001, 9.324, 17.858], [0.949, 7.84, 23.063], [0.944, 0.839, 23.058], [5.571, 6.722, 17.911], [3.532, 9.586, 21.952], [7.339, 6.083, 23.484], [8.776, 2.591, 21.95], [8.773, 6.085, 19.858], [10.149, 9.598, 23.444], [3.527, 2.586, 21.946], [3.842, 2.447, 19.655], [8.699, 4.258, 17.855], [5.867, 9.301, 18.642], [6.59, 8.428, 16.908], [6.502, 6.129, 12.059], [6.189, 4.335, 23.052], [10.036, 0.798, 19.252], [8.785, 9.591, 21.964], [2.417, 7.838, 21.668], [2.594, 2.366, 17.936], [7.914, 5.112, 13.909], [3.68, 4.507, 17.342], [9.397, 5.642, 11.722], [0.507, 8.683, 15.088], [6.884, 6.515, 15.734], [6.477, 4.015, 16.557], [8.976, 3.213, 15.319], [0.513, 1.821, 13.008], [0.908, 6.714, 13.328], [5.169, 5.497, 16.298], [1.106, 5.759, 15.037], [2.96, 7.697, 18.143], [7.255, 10.391, 16.663], [5.224, 10.732, 14.343], [7.799, 8.627, 15.015], [6.03, 4.246, 19.308], [7.484, 3.128, 13.613], [6.792, 1.858, 14.927], [2.421, 5.798, 18.4], [9.57, 0.531, 14.995], [2.247, 9.721, 17.128], [8.368, 7.901, 17.61]]}, "run_times": ["melt and quench of 2 cells with the learned potential PET-MAD, 64 runs (164 atoms): 2,154 to 6,388 s each on 4 vCPUs (AMD EPYC, Intel Xeon).", "r²SCAN relaxation, 127 runs (164 atoms): 113 to 1,072 s each on 16 vCPUs (AMD EPYC, Intel Xeon).", "HSE06 single point, 3 runs (164 atoms): 432 to 1,224 s each on 16 vCPUs (AMD EPYC, Intel Xeon)."]}